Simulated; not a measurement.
{"formula": "LaTe2", "space_group": "Pma2", "property": "electric field gradients and quadrupole couplings", "method": {"name": "r²SCAN+rVV10", "program": "dft", "known_error": "These runs use's own PAW data, which differ from the ground state's."}, "notes": ["The gradients are for atoms at rest. Vzz is the tensor's principal value of largest size. A coupling is the size of eQVzz/h, for the isotope's tabulated quadrupole moment Q (Stone, IAEA, INDC(NDS)-0833, 2021). A site's number counts its element's sites in the structure's order.", "Spin–orbit coupling is left out, which can move the gradients at and beside Te. In our tests it moved some heavy elements' by next to nothing, and Bi's in Bi₂Se₃ by over half.", "The remaining notes are on the crystal's structure and ground state.", "A measured crystal that otherwise matches it is reported with a distortion to a lower symmetry, which the calculated one lacks."], "caution": "Some of these results are doubtful; see the notes after them.", "values": {"sites": {"La1": {"Vzz_1e21_V_per_m2": -2.48, "asymmetry": 0.54, "Vzz_axis": "along c (towards a neighbouring Te)", "isotope": "139La", "quadrupole_coupling_size_MHz": 12.3, "highest_NQR_line_MHz": 2.57}, "La2": {"Vzz_1e21_V_per_m2": -4.17, "asymmetry": 0.42, "Vzz_axis": "at 57° to its shortest bond (to Te)", "isotope": "139La", "quadrupole_coupling_size_MHz": 20.8, "highest_NQR_line_MHz": 4.37}, "Te1": {"Vzz_1e21_V_per_m2": -8.22, "asymmetry": 0.5}, "Te2": {"Vzz_1e21_V_per_m2": 59.4, "asymmetry": 0.13}, "Te3": {"Vzz_1e21_V_per_m2": -8.87, "asymmetry": 0.06}, "Te4": {"Vzz_1e21_V_per_m2": -30.2, "asymmetry": 0.34}}}, "structure": {"cell": {"a": 9.173, "b": 4.559, "c": 9.192}, "sites": [["La", "2a", 0, 0, 0], ["La", "2c", 0.25, 0.4763, 0.4528], ["Te", "2a", 0, 0, 0.36], ["Te", "2b", 0, 0.5, 0.7276], ["Te", "2c", 0.25, 0.494, 0.093], ["Te", "2c", 0.25, 0.9426, 0.7262]], "relaxed_in": "r²SCAN+rVV10", "starting_structure": "a calculated one from the Materials Project"}, "ground_state": {"method": "r²SCAN+rVV10", "program": "dft", "energy_above_hull_meV_per_atom": 0, "magnetic_order": "none"}, "notes_on_the_results": {"notes": ["At Te1, Te2, Te3 and Te4, a coarser mesh of k-points may change the gradient by up to a quarter, or by 0.04 × 10²¹ V/m² where it is small.", "The remaining notes are on the crystal's structure and ground state.", "The ground state's bands, in r²SCAN+rVV10, touch or overlap only slightly, and that functional can close a real gap."]}, "run_times": {"this_property": ["r²SCAN+rVV10 single point with electric field gradients (12 atoms, 500 k-points): 4.6 min on 4 vCPUs (Intel Xeon).", "r²SCAN+rVV10 single point with electric field gradients on a coarser k-mesh as a check (12 atoms, 224 k-points): 55 s on 4 vCPUs (Intel Xeon).", "Together these used 22 vCPU-minutes."]}}